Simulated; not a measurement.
{"formula": "Tb7RhI12", "space_group": "R-3", "property": "point defect", "of": {"defect": "I vacancy", "site": ["I", "18f", 0.016, 0.5876, 0.16]}, "method": {"name": "HSE06 supercell at one k-point, with the atoms held where r²SCAN+rVV10 left them after a search in PBEsol, and corrected for its size", "program": "VASP 6.6.1, with our DFT code for the band gap and the permittivities, and pydefect 0.10.1 for the correction", "known_error": "Seven anion vacancies' levels were 0.5 eV from measured ones on average."}, "notes": ["Charges from +3 to −1 were calculated, in a supercell of 60 atoms whose images lie 10.7 Å apart. There, at one mean-value k-point, away from Γ, VASP relaxed eleven defect structures with PBEsol, and then, with r²SCAN+rVV10, the best at each charge that the defect held. A relaxation stops, often at its first step in the second functional, once it is predicted to gain under 4 meV more in the first or 8 meV in the second, and that gain is counted. One that runs out of steps may have up to 50 meV left. The size correction (after Kumagai and Oba) uses a static permittivity of 10.1 to 18.6 by axis, from our DFT code's perturbation theory with r²SCAN. That functional gives this crystal a direct gap of only 0.19 eV, so the permittivity is a rough one, from a coarse k-mesh that avoids the points of high symmetry. Of two sites it is on the one that is lowest at a charge of +1, by 0.16 eV in PBEsol. Its other charges were started only there, and on another site its levels may differ.", "The remaining notes are on the crystal's structure and ground state.", "Tb is calculated as trivalent, with its 4f electrons held in the core, so their moment and levels are left out. Its PAW file is pslibrary's, regenerated with an added f projector that was set by agreement with VASP.", "The ground state's values with spin–orbit coupling are our DFT code's without it, plus the changes that VASP finds in r²SCAN, since our DFT code can't add it with our PAW files that hold 4f electrons in the core."], "caution": "Some of these results are doubtful; see the notes after them.", "values": {"host_band_gap_eV": 0.45, "stable_charges": [1, 0], "transition_levels": [{"charges": "+1/0", "above_valence_band_eV": 0.22, "below_conduction_band_eV": 0.23}]}, "structure": {"cell": {"a": 15.436, "c": 10.733}, "sites": [["Tb", "3a", 0, 0, 0], ["Tb", "18f", 0.0442, 0.16, 0.3591], ["Rh", "3b", 0, 0, 0.5], ["I", "18f", 0.016, 0.5876, 0.16], ["I", "18f", 0.0507, 0.1817, 0.8401]], "relaxed_in": "r²SCAN+rVV10", "starting_structure": "a calculated one from the Materials Project"}, "ground_state": {"method": "r²SCAN+rVV10", "program": "our DFT code", "energy_above_hull_meV_per_atom": 0, "magnetic_order_without_4f_moments": "none"}, "notes_on_the_results": {"notes": ["VASP then ran HSE06 on two of the defect's structures and on the perfect cell, with the atoms held. Those are the states that were stable in r²SCAN or might become so, and the hybrid hasn't tested any other charge. The valence-band top is the perfect cell's highest level, moved by r²SCAN's step from its k-point to the true top, and the gap of 0.4 eV is HSE06's by our DFT code. These values leave out spin–orbit coupling, which hardly changes the ground state's gap. The 4f electrons of Tb are held in the core, so any band edge, level or trapping that they would bring is left out.", "As the Fermi level rises through the gap, the defect's charge goes from +1 to 0. (+1/0) lies 0.22 eV above the valence-band top and 0.23 eV below the conduction-band bottom. No negative state was found to be stable in the gap.", "Counting from the valence-band top, the study from r²SCAN+rVV10's energies, in the same gap, has (+1/0) not settled.", "At a charge of +1, its 3 nearest Tb (at first 3.11 to 3.29 Å away) move about 0.1 Å outwards. At a charge of 0, with one unpaired electron and 64% of the atoms' spin on one Tb, its 3 nearest Tb (at first 3.11 to 3.29 Å away) move about 0.15 Å outwards.", "Not every starting structure settled in the search for a distortion that traps an electron at a charge of +1, so a lower state at a charge of 0 may have been missed.", "The remaining notes are on the crystal's structure and ground state.", "The ground state's band edges weren't searched for again with spin–orbit coupling, so its gap with that may be too wide.", "In r²SCAN+rVV10, a gap as narrow as this crystal's is often half the real one, or less."]}, "run_times": {"this_property": ["Our DFT code, r²SCAN single point (20 atoms, 3×3×3 k-mesh): 43 s on 4 vCPUs (Intel Xeon).", "Our DFT code, r²SCAN single point (20 atoms, 4×4×4 k-mesh): 16 s on 16 vCPUs (Intel Xeon).", "Our DFT code, r²SCAN single point with band energies, 3 runs (20 atoms, 28 k-points): from 14 s (bands at 15 k-points) to 22 s (bands at 46 k-points) on 16 vCPUs (AMD EPYC), summing to 55 s.", "Our DFT code, r²SCAN single point with band energies (20 atoms, 3×3×3 k-mesh, bands at 4 k-points): 22 s on 4 vCPUs (Intel Xeon).", "Our DFT code, HSE06 single point with band energies, 2 runs (20 atoms, 3×3×3 k-mesh): 8.9 min (bands at 4 k-points) and 14 min (bands at 9 k-points) on 32 vCPUs (Intel Xeon).", "Our DFT code, HSE06 single point (20 atoms, 3×3×3 k-mesh): 2.7 min on 32 vCPUs (Intel Xeon).", "Our DFT code, r²SCAN DFPT permittivity and Born charges with their ground state (20 atoms, 3×3×3 k-mesh): 8.7 min on 16 vCPUs (AMD EPYC).", "Our DFT code, r²SCAN DFPT Γ-point phonons with their ground state (20 atoms, 3×3×3 k-mesh): 59 min on 16 vCPUs (Intel Xeon).", "pydefect, finite-size charge corrections, 11 runs: 2 to 3 s each on 4 vCPUs, summing to 26 s.", "Its runs, timed or not, include those on the perfect crystal, and the semilocal search for the defect's structures."]}}